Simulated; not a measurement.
{"material": "amorphous Si₁₀Al₇Te₈₃ oxide", "nominal_atomic_percent": {"Al": 2.36, "O": 66.27, "Si": 3.37, "Te": 27.99}, "how_its_cells_were_made": "The learned potential PET-MAD-S 1.6 cooled 6 melts of about 99 atoms (starting temperature 2800 to 3100 K) at 62 to 67 K/ps, with its pressure corrected to DFT's, to 45% of their starting temperature, and then to 300 K in a few ps. VASP, in r²SCAN+rVV10 without spin, then relaxed each glass's atoms and volume at 0 K. Springs kept the hot anions from pairing. So fast a quench leaves more disorder than a real glass has, and the composition may really crystallise or unmix.", "cell": "Number 4 of 6. One cell's values scatter about the glass's.", "atoms_in_the_cell": {"Al": 4, "O": 66, "Si": 3, "Te": 27}, "structure": {"method": "A learned potential's quench, last relaxed in r²SCAN+rVV10 by our DFT code.", "cubic_cell_side_angstrom": 11.519, "positions_angstrom": {"Al": [[5.26, 8.59, 3.59], [9.21, 9.92, 2.05], [2.83, 3.0, 9.98], [2.31, 2.98, 3.33]], "O": [[10.13, 4.29, 10.76], [1.2, 3.45, 10.35], [2.22, 1.44, 4.23], [1.5, 3.32, 6.6], [8.98, 10.98, 3.53], [2.18, 5.8, 8.02], [11.45, 6.74, 10.81], [6.27, 9.92, 3.03], [1.57, 10.53, 3.31], [2.72, 10.79, 5.67], [3.95, 10.35, 11.3], [3.46, 1.66, 10.97], [10.8, 8.25, 8.99], [4.6, 8.56, 5.22], [4.34, 4.13, 7.15], [3.28, 3.89, 4.77], [9.9, 4.03, 2.16], [9.99, 2.29, 7.07], [1.35, 9.79, 8.3], [9.27, 8.54, 3.52], [0.84, 9.41, 10.83], [1.33, 7.07, 2.49], [11.02, 1.35, 2.64], [7.06, 2.11, 7.46], [9.64, 6.44, 0.94], [6.47, 7.32, 3.54], [5.4, 2.19, 4.81], [5.47, 0.81, 1.44], [4.15, 11.26, 3.55], [2.93, 7.13, 0.21], [8.14, 8.62, 1.32], [7.22, 10.74, 7.9], [8.48, 6.92, 10.04], [0.58, 0.76, 9.61], [1.62, 2.66, 1.74], [5.68, 6.62, 10.18], [2.96, 2.15, 8.44], [11.13, 6.6, 4.7], [3.84, 4.43, 9.94], [10.97, 2.0, 0.25], [6.83, 6.3, 1.02], [0.41, 0.44, 6.9], [8.66, 9.49, 9.59], [10.92, 4.64, 6.2], [7.26, 5.32, 8.38], [8.87, 6.76, 6.17], [8.15, 4.33, 6.16], [4.01, 3.27, 2.54], [7.18, 8.12, 7.7], [6.31, 11.05, 5.43], [1.25, 0.18, 0.85], [9.33, 0.03, 6.03], [3.91, 8.23, 2.52], [5.33, 0.53, 9.36], [9.2, 1.13, 9.84], [10.97, 9.69, 1.66], [9.3, 2.53, 4.41], [6.08, 9.33, 9.85], [10.75, 9.41, 5.53], [8.87, 11.28, 0.87], [6.57, 3.27, 2.45], [1.73, 8.13, 5.34], [3.61, 8.24, 9.47], [0.91, 4.05, 3.93], [4.57, 10.22, 7.49], [7.4, 2.15, 0.06]], "Si": [[2.64, 11.42, 4.15], [7.26, 9.35, 8.78], [0.55, 1.55, 1.38]], "Te": [[5.74, 0.22, 7.22], [8.03, 7.07, 2.44], [3.06, 6.64, 1.99], [7.18, 5.69, 10.75], [0.26, 8.35, 4.2], [5.23, 3.8, 3.93], [10.65, 1.31, 5.59], [1.27, 9.87, 1.34], [9.6, 5.32, 5.03], [1.19, 8.07, 9.51], [9.8, 8.16, 10.67], [3.94, 5.59, 8.45], [3.58, 0.09, 9.89], [8.44, 3.23, 7.78], [7.09, 6.41, 6.88], [7.88, 0.37, 10.91], [4.72, 8.48, 10.94], [11.04, 5.25, 0.61], [3.29, 2.58, 6.62], [1.28, 4.94, 5.54], [8.9, 9.84, 5.06], [9.32, 2.3, 2.53], [6.02, 0.18, 3.59], [3.29, 9.13, 6.43], [5.63, 2.54, 0.9], [11.36, 10.99, 8.43], [11.07, 2.59, 9.97]]}}, "density": {"method": "The volume that VASP's r²SCAN+rVV10 gave after the learned potential's quench.", "known_error": "It was 4% from the measured density (root mean square) in 45 oxide glasses and dense films.", "g_per_cm3": 5.1}, "thermal_conductivity": {"method": "Calculated by the harmonic theory of Allen and Feldman, in r²SCAN+rVV10 without spin, by our plane-wave PAW DFT code. That relaxed the cell's atoms again at its volume, to 0.003 eV/Å, and found its force constants by perturbation theory, at 500 eV and Γ. They were interpolated to 4×4×4 wavevectors, with the long-ranged forces of the Born charges. A mode's diffusivity sums its couplings to the others by the heat flux, and we gave that sum's delta function a Gaussian's standard deviation of 0.99 meV, which is four spacings of the lower half of the modes. The modes have Bose–Einstein statistics, and the structure is frozen at every temperature. Anharmonicity, the long free paths of sound waves, any electrons' heat and a film's interfaces are left out.", "known_error": "It usually reads low, and it failed its check on films. For about 55 bulk oxide glasses at room temperature, it gave a median 0.8 of the measured value, and 0.65 to 1.1 for eight in ten. About a quarter of those were measured as diffusivities, which we multiplied by our own heat capacities. For 19 oxide and nitride films the median was 0.8 too, but that range was 0.5 to 1.6, and it predicted the changes between one laboratory's films no better than assuming none. In–Zn and In–Ga–Zn oxides read 0.45 to 0.75, and no oxide of Hf or Zr could be checked. Other temperatures are nearly unchecked, and the cold values can be much lower still, as Si₃N₄'s was at 100 K.", "cautions": ["Some of these results are doubtful; see the notes after them."], "at_300_k_w_per_m_k": 0.506, "along_x_y_and_z_at_300_k_w_per_m_k": [0.505, 0.506, 0.508], "by_temperature_w_per_m_k": {"100 K": 0.295, "150 K": 0.379, "200 K": 0.436, "250 K": 0.477, "300 K": 0.506, "400 K": 0.544, "500 K": 0.566, "600 K": 0.579}, "notes_on_the_results": {"cautions": ["In this cell, some interpolated modes away from Γ are imaginary, and are left out."]}}, "dielectric_response": {"method": "Perturbation theory in r²SCAN+rVV10 by our DFT code, on a shifted 2×2×2 mesh, with the ions' part from the harmonic modes at Γ. One soft mode can dominate that part in a cell.", "known_error": "These weren't themselves checked against measurements. In 356 oxide cells both constants were a median 2% above those of a method in VASP, whose static constant erred by about 25% against measured oxides. That one was 1.6 to 1.8 times too high for five of nine films with much La or Zr, and only 0.4 to 0.6 of the four highest measured constants, those of Nb₂O₅, SrTa₂O₆, LaLuO₃ and a bismuth borate.", "electronic_dielectric_constant": 4.15, "static_dielectric_constant": 20.7, "mean_born_charges_e": {"Al": 3.07, "O": -2.1, "Si": 3.79, "Te": 4.27}}, "run_times": ["r²SCAN+rVV10 relaxation, perturbation theory with a field and Allen–Feldman sums in our DFT code (100 atoms): 811 s on 16 vCPUs (AMD EPYC)."]}